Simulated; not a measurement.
{"material": "amorphous SiO₂/largely crystalline HfO₂ with an oxide layer of 75% Mo and 25% Ti", "family": "dipole layers between amorphous silica and largely crystalline hafnia", "design": {"dopant": "Mo", "codopant": "Ti", "share": 25}, "added_cations_1e14_per_cm2": {"Mo": 5.44, "Ti": 1.81}, "method": "Learned potentials made this structure. NEP89 quenched the two films, and PET-MAD relaxed them, and then, with every mass set to 25 u, melted the middle of the stack at 5000 K, held it at 3200 K for 4.5 ps, cooled it to 1400 K in 9 ps and then to 100 K, and relaxed it. r²SCAN at 500 eV (PAW, Γ point, dipole correction) then relaxed it for up to 12 steps, towards 0.12 eV/Å. Atoms tagged 0 stayed where the potentials put them, and those tagged 2 moved as one body. The undoped stacks' and crystalline oxides' values were calculated beforehand in the DFT code, with the same PAW files. A threshold shift is the vacuum step of a blank, which is the same stack with a layer of HfO₂, less this stack's.", "check_against_measurements": "This method missed its check: for six elements, differences between mean shifts were 0.32 V off, where 0.25 was allowed and predicting no change gives 0.44. That supports a large change's direction, and not its size. The other quantities are unchecked. No measured shift was compared for Mo. Measured with Ti alone, in other stacks: about +0.25 V for 1 nm of its oxide (Maeng et al., Applied Physics Letters 96, 082905, 2010).", "limits": "There is no silicon channel, gate metal or fixed charge, and the layer was put at the interface by hand. The potentials have no explicit long-range electrostatics. PET-MAD's energies favour large dipoles more than r²SCAN's do, so it probably exaggerates differences between layers. The slab's free faces can set its gap. The melt's height is fixed by an assumed volume for each oxide, which the added thickness mostly repeats.", "note": "This is one small glass. Its step scatters from glass to glass by 0.6 to 1.2 V, depending on the layer, so only the mean of many is a prediction. A state's shares are as the DFT code divides it among the atoms, and another division would give other shares.", "zero_of_the_shifts": "The blank only adds HfO₂ to HfO₂, which should shift nothing, yet its vacuum step lies 0.26 ± 0.05 V from that of the stack with no layer, for an unknown cause. So the zero of these shifts is unsure by about that much, and those from the blank were mostly more negative than the measured ones.", "threshold_shift_of_all_cells_V": {"mean": -0.298, "standard_error": 0.073, "cells": 119, "mean_from_the_stack_with_no_layer": -0.015}, "r2SCAN": {"vacuum_step_hafnia_less_silica_eV": -2.817, "slab_gap_eV": 0.623, "highest_filled_state_shares": {"Si": 0.05, "O": 0.94, "Hf": 0.0, "Mo": 0.01, "Ti": 0.0}, "lowest_empty_state_shares": {"Si": 0.0, "O": 0.36, "Hf": 0.03, "Mo": 0.6, "Ti": 0.02}, "threshold_shift_V": 1.413, "largest_force_left_eV_per_angstrom": 0.1, "dopants": {"Mo": {"effective_coordination_number": 3.77, "oxygen_bond_angstrom": 1.772, "share_of_its_oxygens_on_Si": 0.17, "share_of_its_oxygens_on_Hf": 0.3}, "Ti": {"effective_coordination_number": 3.89, "oxygen_bond_angstrom": 1.838, "share_of_its_oxygens_on_Si": 0.38, "share_of_its_oxygens_on_Hf": 0.38}}, "Si_O_Si_bridges": 45, "oxygens_on_one_Si": 7, "O_O_bonds": 0}, "structure_from_the_learned_potentials": {"cell_angstrom": [10.5, 10.5, 30.0], "elements": "Si O Si O O Si Si O Si O O O O Si O Si O O O O Si O Si O O Si Si Si O O O O Si O O Si O O O Si O O O Si O Si O O O O O O O Si Si O O O O O O O Si Si Si O Si O O Si O O O Hf O O O Hf Hf O Hf O O O O O O O O O O Hf O O O Hf O O O Hf O O O O O Hf O O O Hf O Hf O Hf Hf O Hf O O O O O Hf Hf O Hf Hf O O O Hf O Hf Hf O O Hf O O O Hf O Hf Hf O Mo O Ti Mo O Mo Mo O O O O O Mo O O O O O O O O O Ti Mo O O O O O", "tags": "000011000110111111111010000111101010110101001101010011001110000000001100122111212212122122211111112122112221221221221211122211112212211221222111111111111111111111111111111111", "positions_angstrom": [[4.75, 7.036, 8.507], [2.42, 5.132, 5.762], [0.911, 1.338, 6.026], [9.968, 1.146, 5.258], [6.286, 0.453, 12.273], [7.103, 5.468, 9.136], [4.015, 5.354, 6.139], [6.361, 6.863, 8.718], [9.177, 10.267, 5.69], [10.093, 8.128, 9.54], [8.841, 1.102, 11.84], [8.077, 5.046, 7.86], [1.8, 4.637, 12.522], [3.42, 0.963, 10.348], [5.889, 4.448, 9.697], [9.536, 8.747, 10.954], [3.22, 4.704, 10.048], [9.339, 7.448, 11.944], [4.324, 0.824, 8.969], [2.09, 8.663, 9.501], [1.803, 4.729, 9.237], [4.184, 5.686, 7.748], [3.21, 8.474, 10.667], [8.884, 2.545, 7.972], [4.571, 6.675, 5.351], [6.017, 2.934, 6.114], [1.333, 4.062, 6.355], [7.552, 0.43, 11.159], [2.85, 7.421, 11.917], [4.563, 0.359, 14.559], [3.721, 9.955, 11.086], [9.097, 10.41, 7.33], [0.492, 3.916, 11.793], [2.568, 8.235, 5.37], [1.832, 1.116, 10.514], [8.727, 3.839, 6.999], [0.114, 9.818, 11.591], [6.898, 1.046, 9.751], [7.56, 3.459, 5.91], [8.671, 5.983, 11.818], [10.188, 4.301, 6.362], [8.037, 9.398, 10.796], [1.618, 2.688, 5.52], [0.97, 7.788, 8.723], [1.407, 6.244, 8.859], [0.03, 0.961, 11.225], [4.386, 8.223, 7.447], [0.393, 2.35, 12.103], [6.209, 0.022, 7.366], [9.884, 0.859, 9.724], [0.701, 8.116, 7.188], [10.209, 9.089, 5.17], [0.668, 4.124, 10.194], [4.592, 3.966, 10.598], [6.171, 10.5, 5.736], [0.667, 1.459, 7.626], [8.156, 5.739, 10.313], [4.713, 4.772, 12.065], [4.302, 7.492, 9.963], [5.818, 1.536, 5.275], [7.659, 10.104, 5.16], [1.819, 3.884, 7.877], [4.148, 8.184, 5.824], [5.887, 1.155, 8.476], [1.2, 8.951, 5.884], [4.926, 4.071, 5.722], [9.696, 1.158, 8.216], [5.078, 9.391, 5.235], [9.748, 4.842, 12.245], [5.822, 1.035, 13.703], [1.77, 10.483, 5.896], [5.759, 2.565, 7.685], [2.288, 1.049, 16.545], [4.272, 2.504, 24.415], [0.272, 9.507, 22.827], [6.431, 6.053, 19.318], [1.473, 2.293, 19.015], [5.345, 9.475, 20.773], [6.938, 7.754, 23.312], [1.053, 10.188, 18.836], [4.274, 6.002, 24.414], [3.129, 0.754, 24.837], [9.08, 9.246, 19.672], [5.571, 7.752, 24.785], [7.15, 0.67, 14.7], [0.274, 6.006, 22.827], [5.522, 9.506, 22.829], [4.206, 0.638, 20.781], [0.319, 4.253, 24.782], [8.048, 2.504, 23.024], [8.05, 6.004, 23.022], [2.596, 4.104, 19.18], [6.735, 7.818, 21.208], [9.076, 6.371, 19.857], [6.932, 2.578, 19.39], [5.072, 6.144, 20.792], [9.45, 0.836, 20.991], [1.555, 0.737, 21.137], [8.378, 4.254, 24.835], [0.476, 5.872, 20.536], [5.519, 2.505, 22.828], [3.13, 7.755, 24.836], [5.564, 2.634, 13.758], [0.979, 7.798, 21.119], [0.269, 2.503, 22.824], [9.523, 2.503, 24.412], [3.127, 4.254, 24.84], [3.981, 2.446, 19.059], [5.569, 4.253, 24.784], [9.526, 9.503, 24.415], [6.692, 0.763, 21.198], [9.523, 6.003, 24.412], [0.322, 0.755, 24.784], [7.836, 4.505, 19.7], [1.687, 4.254, 23.311], [2.8, 9.505, 23.025], [2.815, 0.79, 19.338], [5.522, 6.003, 22.827], [6.592, 9.612, 19.167], [0.446, 4.587, 18.622], [1.488, 4.065, 21.114], [8.38, 0.756, 24.839], [4.274, 9.504, 24.414], [6.937, 0.754, 23.314], [8.42, 0.303, 17.433], [0.254, 9.621, 20.696], [7.718, 7.785, 19.388], [6.892, 5.656, 15.387], [2.797, 2.505, 23.026], [2.801, 6.003, 23.025], [5.324, 2.544, 20.64], [5.57, 0.756, 24.786], [1.686, 0.753, 23.31], [0.079, 0.869, 17.429], [4.186, 7.899, 20.604], [8.049, 9.504, 23.031], [1.688, 7.754, 23.311], [6.568, 4.293, 21.245], [8.38, 7.751, 24.838], [0.321, 7.755, 24.783], [6.936, 4.254, 23.311], [9.398, 4.06, 20.837], [7.987, 0.728, 19.605], [0.117, 2.486, 20.639], [3.83, 10.041, 17.994], [8.304, 6.03, 16.237], [9.868, 5.09, 15.911], [9.966, 3.861, 17.316], [3.611, 10.452, 16.221], [0.932, 8.398, 13.755], [0.391, 8.245, 15.312], [6.919, 3.921, 13.2], [9.478, 2.132, 18.772], [4.241, 7.003, 16.966], [8.154, 3.393, 14.224], [7.393, 5.751, 12.82], [4.216, 2.402, 10.873], [3.044, 6.109, 16.217], [4.163, 4.368, 20.554], [7.991, 7.34, 17.414], [7.274, 3.241, 11.709], [2.237, 6.015, 19.585], [5.565, 1.119, 16.937], [3.434, 5.911, 14.463], [0.049, 9.858, 16.02], [9.285, 7.431, 15.166], [2.77, 9.081, 15.643], [3.19, 5.738, 12.56], [6.875, 0.118, 16.404], [0.077, 2.487, 16.36], [2.956, 4.583, 17.124], [6.177, 9.074, 16.283], [1.381, 6.953, 16.287], [8.192, 4.606, 17.628]]}, "structure_after_r2SCAN": {"cell_angstrom": [10.5, 10.5, 30.0], "elements": "Si O Si O O Si Si O Si O O O O Si O Si O O O O Si O Si O O Si Si Si O O O O Si O O Si O O O Si O O O Si O Si O O O O O O O Si Si O O O O O O O Si Si Si O Si O O Si O O O Hf O O O Hf Hf O Hf O O O O O O O O O O Hf O O O Hf O O O Hf O O O O O Hf O O O Hf O Hf O Hf Hf O Hf O O O O O Hf Hf O Hf Hf O O O Hf O Hf Hf O O Hf O O O Hf O Hf Hf O Mo O Ti Mo O Mo Mo O O O O O Mo O O O O O O O O O Ti Mo O O O O O", "tags": "000011000110111111111010000111101010110101001101010011001110000000001100122111212212122122211111112122112221221221221211122211112212211221222111111111111111111111111111111111", "positions_angstrom": [[4.75, 7.036, 8.507], [2.42, 5.132, 5.762], [0.911, 1.338, 6.026], [9.968, 1.146, 5.258], [6.337, 0.498, 12.236], [7.119, 5.479, 9.127], [4.015, 5.354, 6.139], [6.361, 6.863, 8.718], [9.177, 10.267, 5.69], [10.113, 8.138, 9.557], [8.872, 1.156, 11.813], [8.077, 5.046, 7.86], [1.848, 4.636, 12.55], [3.433, 0.965, 10.364], [5.915, 4.443, 9.685], [9.573, 8.78, 10.96], [3.241, 4.73, 10.078], [9.382, 7.483, 11.955], [4.338, 0.821, 8.993], [2.101, 8.676, 9.48], [1.828, 4.735, 9.231], [4.184, 5.686, 7.748], [3.213, 8.482, 10.645], [8.884, 2.545, 7.972], [4.571, 6.675, 5.351], [6.017, 2.934, 6.114], [1.333, 4.062, 6.355], [7.601, 0.464, 11.121], [2.84, 7.402, 11.871], [4.738, 0.38, 14.546], [3.723, 9.955, 11.101], [9.097, 10.41, 7.33], [0.541, 3.926, 11.802], [2.568, 8.235, 5.37], [1.847, 1.127, 10.535], [8.727, 3.839, 6.999], [0.136, 9.848, 11.62], [6.927, 1.068, 9.729], [7.56, 3.459, 5.91], [8.728, 6.018, 11.79], [10.188, 4.301, 6.362], [8.075, 9.423, 10.803], [1.618, 2.688, 5.52], [0.97, 7.788, 8.723], [1.42, 6.25, 8.878], [0.074, 0.986, 11.216], [4.386, 8.223, 7.447], [0.43, 2.366, 12.126], [6.209, 0.022, 7.366], [9.919, 0.845, 9.719], [0.701, 8.116, 7.188], [10.209, 9.089, 5.17], [0.718, 4.115, 10.207], [4.626, 3.964, 10.585], [6.171, 10.5, 5.736], [0.667, 1.459, 7.626], [8.174, 5.774, 10.305], [4.782, 4.763, 12.045], [4.316, 7.5, 9.965], [5.818, 1.536, 5.275], [7.659, 10.104, 5.16], [1.819, 3.884, 7.877], [4.148, 8.184, 5.824], [5.887, 1.155, 8.476], [1.2, 8.951, 5.884], [4.926, 4.071, 5.722], [9.696, 1.158, 8.216], [5.078, 9.391, 5.235], [9.806, 4.882, 12.222], [5.972, 1.08, 13.679], [1.77, 10.483, 5.896], [5.759, 2.565, 7.685], [2.566, 0.979, 16.598], [4.512, 2.51, 24.233], [0.512, 9.513, 22.645], [6.704, 6.051, 19.138], [1.719, 2.304, 18.859], [5.583, 9.48, 20.566], [7.178, 7.76, 23.13], [1.291, 10.183, 18.696], [4.515, 6.008, 24.232], [3.369, 0.76, 24.655], [9.325, 9.239, 19.539], [5.811, 7.758, 24.603], [7.334, 0.691, 14.617], [0.514, 6.012, 22.645], [5.763, 9.512, 22.647], [4.455, 0.642, 20.614], [0.56, 4.259, 24.6], [8.288, 2.51, 22.842], [8.291, 6.01, 22.84], [2.841, 4.108, 18.997], [6.979, 7.819, 21.024], [9.333, 6.379, 19.684], [7.185, 2.579, 19.221], [5.343, 6.145, 20.609], [9.702, 0.843, 20.826], [1.808, 0.75, 20.968], [8.619, 4.26, 24.653], [0.729, 5.882, 20.35], [5.76, 2.511, 22.646], [3.371, 7.761, 24.654], [5.714, 2.672, 13.804], [1.233, 7.801, 20.946], [0.509, 2.509, 22.642], [9.764, 2.509, 24.23], [3.368, 4.26, 24.658], [4.231, 2.445, 18.89], [5.81, 4.259, 24.602], [9.767, 9.509, 24.233], [6.944, 0.757, 21.013], [9.764, 6.009, 24.23], [0.562, 0.761, 24.602], [8.103, 4.505, 19.522], [1.927, 4.26, 23.129], [3.041, 9.511, 22.843], [3.063, 0.791, 19.164], [5.763, 6.009, 22.645], [6.861, 9.604, 18.976], [0.674, 4.587, 18.463], [1.741, 4.081, 20.935], [8.621, 0.762, 24.657], [4.514, 9.51, 24.232], [7.177, 0.76, 23.132], [8.697, 0.276, 17.275], [0.501, 9.624, 20.524], [7.972, 7.781, 19.21], [7.061, 5.614, 15.339], [3.038, 2.511, 22.844], [3.042, 6.009, 22.843], [5.576, 2.55, 20.454], [5.811, 0.762, 24.604], [1.927, 0.759, 23.128], [0.353, 0.859, 17.265], [4.441, 7.889, 20.455], [8.289, 9.51, 22.849], [1.929, 7.76, 23.129], [6.819, 4.301, 21.064], [8.62, 7.757, 24.656], [0.562, 7.761, 24.601], [7.177, 4.26, 23.129], [9.649, 4.068, 20.678], [8.253, 0.728, 19.434], [0.365, 2.495, 20.464], [4.13, 9.941, 17.979], [8.535, 6.012, 16.062], [10.106, 5.08, 15.728], [10.233, 3.858, 17.121], [3.894, 10.382, 16.201], [1.206, 8.366, 13.661], [0.591, 8.208, 15.188], [7.056, 3.942, 13.192], [9.73, 2.125, 18.606], [4.483, 6.962, 16.876], [8.328, 3.395, 14.163], [7.474, 5.778, 12.825], [4.23, 2.41, 10.882], [3.239, 6.132, 16.122], [4.421, 4.382, 20.355], [8.291, 7.311, 17.256], [7.342, 3.277, 11.681], [2.481, 6.022, 19.37], [5.81, 1.029, 16.89], [3.6, 5.958, 14.38], [0.324, 9.83, 15.894], [9.477, 7.425, 14.979], [3.063, 9.024, 15.594], [3.246, 5.727, 12.466], [7.119, 0.057, 16.296], [0.368, 2.471, 16.198], [3.154, 4.553, 16.939], [6.426, 9.014, 16.124], [1.562, 6.981, 16.243], [8.465, 4.583, 17.466]]}, "run_times": ["melt and quench of 2 cells with the learned potential PET-MAD, 64 runs (174 atoms): 2,381 to 6,620 s each on 4 vCPUs (AMD EPYC, Intel Xeon).", "r²SCAN relaxation, 127 runs (174 atoms): 99 to 1,526 s each on 16 vCPUs (AMD EPYC, Intel Xeon).", "HSE06 single point, 4 runs (174 atoms): 614 to 946 s each on 16 vCPUs (AMD EPYC, Intel Xeon)."]}